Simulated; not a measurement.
{"title": "Electromigration: the electrons' wind on dissolved Ni as it jumps into a vacancy of Ru", "method": "Plane-wave PAW DFT, at 570 eV with a Fermi–Dirac smearing of 0.1 eV and no spin–orbit coupling, in a cell of 72 sites at the cold lattice. r²SCAN relaxed this named jump's ends, from shaken starts, and its path, by a nudged elastic band of five images, and searched its start and top for lower electronic states. Other routes through the crystal weren't searched here. On a spline through that band, and with no further relaxation, 9 images (half of them by symmetry) gave self-consistent Hamiltonians on 6×6×6 k-points, which the program projected on s, p and d orbitals on 2×2×2. The highest energy is that of a parabola through the top three. The wind is from our own script, and not from that program. It sets each Hamiltonian into the infinite crystal, solves for the scattered waves at the Fermi level (broadened by 0.06 eV) to all orders, fills them as a current would with one relaxation time for all, and sums their work on the atom and its yielding neighbours. Between images it interpolates the Hamiltonians by a cubic, and takes more points of that wherever the force peaks. PBEsol, RPBE and LAK take the same path, scaled to each one's own volume of the crystal, and start from the same spin state. This is a jump in the bulk, whereas atoms in a thin line mostly move along its boundaries and faces. LAK's energies aren't given.", "our tests": "From cells of 64 sites to ones of 108 or 125, r²SCAN's K changed by 1 to 11% for the own atoms of Al, Cu and Mo, by 9 µΩ·cm (over half of a value near zero) for Rh's, and by 40% for Ni in NiAl. From about 100 sites to twice as many, it changed by 7% for that jump and by 4% for one of Al in CuAl2. Twice as many images changed it by 2% or less for Mn in Cu and Nb in Al3Nb, by 3 and 12 µΩ·cm (17% and nearly all, of values near zero) for Ir in IrAl and Rh in RhSi, and by 6 to 48% for Co in Cu, Rh, Ir, W and Co2Si, whose electronic state seems to switch on the way. A band of 11 images changed it by at most 5% in five crooked jumps, and twice the broadening raised Mo's by 11%. On unrelaxed jumps in PBEsol, a rough second route through the program's own linear response gave the force at the top within about 15% in Cu and Al and 35% in Mo. The single relaxation time is untested, and matters most where electrons and holes nearly cancel.", "lab check": "This method missed its lab check. Against 14 firmly measured effective charges times resistivities, nearly all in noble or simple metals, the main method had the wrong sign in 1 (sodium, whose cold cell distorted), and erred by a factor of 1.7 on average, with a wrong sign counted as tenfold. Against 14 less certain ones it had the wrong sign in 4, and the factor was 3.3. In transition metals its sign was wrong in 3 of 4. Most measurements include the direct force, and laboratories differ severalfold. We found none for Ru, Mo, Rh, Ir, W or a compound.", "host": {"formula": "Ru", "structure": "hcp", "space group": "P6_3/mmc (194)", "a, b and c in r²SCAN, Å": [2.705, 2.705, 4.264]}, "jump": {"sites": "from the Ru site to another", "length, Å": 2.7, "in units of a, b and c": [1.0, 1.0, 0.0], "its path, in r²SCAN": "With its copies this jump leads only within layers."}, "result": {"about": "K is the current's work over the whole jump, divided by the jump's length, the charge e and the current density. It's negative where the atom is pushed along the electrons' flow, towards the anode, and K over the metal's resistivity is the wind's part of this jump's effective charge Z*. The field's direct force isn't in it. An element's measured Z* combines all the jumps that carry it through the crystal, and a solute's also has the flow of vacancies around it.", "the wind's coefficient K, in µΩ·cm, for a current along the jump": {"r²SCAN": -24, "PBEsol": -24, "RPBE": -23, "LAK": -24}, "K with the Fermi level 0.05 eV lower and higher, in r²SCAN": [-23, -26], "direction": "As calculated, with the current along the jump, the wind pushes it along the electrons' flow in each method, and their range is 4% of their mean. K's real sign may be the opposite, since this method often had the wrong sign against the few, uncertain measurements in transition metals.", "the size of its mean force at 10 MA/cm², in r²SCAN, eV/µm": 0.024, "the highest energy over the start, with no current, eV": {"r²SCAN": 1.51, "PBEsol": 1.59, "RPBE": 1.41}, "rates": {"about": "The common logarithm of (kT/h) exp(−E/kT), per second, for this jump once the vacancy is there, with the highest energy as E. The prefactor is assumed, so it may be a power of ten or two off. In our tests, larger cells changed such barriers by up to 7%, or by up to about 2.5 powers of ten at 105 °C.", "105 °C": {"r²SCAN": -7.2, "PBEsol": -8.3, "RPBE": -5.9}, "400 °C": {"r²SCAN": 1.8, "PBEsol": 1.2, "RPBE": 2.6}}}, "along the path, in r²SCAN": {"the atom's progress along the jump at each image, Å": [0.0, 0.33, 0.66, 1.0, 1.35, 1.7, 2.04, 2.38, 2.71], "energy at each image, eV": [0.0, 0.26, 0.83, 1.35, 1.51, 1.35, 0.83, 0.26, 0.0], "K in each stretch between images, µΩ·cm": [-119, -35, 47, 5, 5, 47, -35, -119], "its nearest atoms in r²SCAN, Å": {"at the start": ["4 Ru at 2.62", "2 Ru at 2.63", "1 Ru at 2.68", "3 Ru at 2.69", "1 Ru at 2.73"], "at the top": ["1 Ru at 2.33", "2 Ru at 2.41", "1 Ru at 2.52"]}, "the whole defect's resistivity, µΩ·cm per at.%": {"by our script, with Ziman's formula, along the jump": {"at the start": 8.5, "at the middle image": 12.2}, "at the start, as a mean over directions": {"by that formula": 8.5, "by the program's own solver, in r²SCAN": 8.23}}}, "series": ["The electrons' wind on dissolved Ni in conductors for wiring", "The electrons' wind on atoms that jump 2.70 Å into a vacancy of Ru"], "structures, in r²SCAN": {"crystal": {"primitive vectors, Å": [[2.7045, 0.0, 0.0], [-1.3523, 2.3422, 0.0], [0.0, 0.0, 4.2635]], "atoms, Å": ["Ru 0 1.5615 1.0659", "Ru 1.3523 0.7807 3.1976"], "supercell, in primitive vectors": [[2, 4, 0], [-4, -2, 0], [0, 0, 3]]}, "the jump's two sites, Å": [[0.0, 1.5615, 1.0659], [1.3523, 3.9036, 1.0659]], "the atom and its nearest at the start, from its first site": ["Ni -0.008 -0.001 0.001", "Ru 1.337 -0.757 2.116", "Ru 1.337 -0.757 -2.117", "Ru -1.336 -0.782 2.124", "Ru -1.336 -0.782 -2.123", "Ru 0.03 1.564 2.116", "Ru 0.031 1.564 -2.116", "Ru -2.686 -0.002 0", "Ru 1.34 -2.329 0", "Ru 2.683 0.017 0", "Ru -1.339 2.338 -0.001", "Ru -1.365 -2.367 0", "Ru 2.67 1.579 2.12", "Ru 2.671 1.578 -2.12", "Ru -0.001 -3.119 2.128", "Ru -2.708 1.555 2.131", "Ru -2.708 1.554 -2.13", "Ru -0.001 -3.119 -2.127", "Ru -0.002 0.009 4.255", "Ru -0.002 0.009 -4.255"], "the atom and its nearest at the top, from its first site": ["Ni 0.839 1.074 0", "Ru 2.857 -0.086 0", "Ru -0.012 1.569 -2.202", "Ru -0.012 1.569 2.201", "Ru -1.346 2.338 0", "Ru 1.322 -0.734 2.077", "Ru 1.323 -0.736 -2.078", "Ru 2.649 1.565 2.078", "Ru 2.649 1.565 -2.078", "Ru 1.354 -2.35 0", "Ru 4.064 2.346 0", "Ru -1.314 -0.784 -2.126", "Ru -1.314 -0.784 2.126", "Ru 1.374 3.87 -2.126", "Ru 1.374 3.87 2.127", "Ru -2.667 -0.019 0", "Ru 0.037 4.664 0", "Ru -1.347 -2.375 0", "Ru 2.736 4.698 0"]}, "run_times": ["r²SCAN relaxation of the perfect crystal (2 atoms): 9 s on 8 vCPUs (AMD EPYC).", "r²SCAN relaxations and nudged elastic band in the DFT code (71 atoms): 10,248 s on 16 vCPUs (Intel Xeon 6975P-C).", "r²SCAN single points along a jump, with their models in local orbitals, in the DFT code (71 atoms): 2,395 s on 16 vCPUs (AMD EPYC).", "PBEsol stresses of the perfect crystal, for its volume, in the DFT code (2 atoms): 14 s on 8 vCPUs (AMD EPYC).", "PBEsol single points along a jump, with their models in local orbitals, in the DFT code (71 atoms): 4,074 s on 16 vCPUs (Intel Xeon Platinum 8488C).", "RPBE stresses of the perfect crystal, for its volume, in the DFT code (2 atoms): 15 s on 8 vCPUs (AMD EPYC).", "RPBE single points along a jump, with their models in local orbitals, in the DFT code (71 atoms): 2,956 s on 16 vCPUs (Intel Xeon 6975P-C).", "LAK stresses of the perfect crystal, for its volume, in the DFT code (2 atoms): 19 s on 8 vCPUs (AMD EPYC).", "LAK single points along a jump, with their models in local orbitals, in the DFT code (71 atoms): 4,763 s on 16 vCPUs (Intel Xeon Platinum 8375C).", "r²SCAN residual resistivity in the DFT code (71 atoms): 545 s on 16 vCPUs (Intel Xeon)."]}